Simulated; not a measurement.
{"formula": "EuCu4Al8", "space_group": "I4/mmm", "property": "surface energy and work function", "of": {"face": "(1 1 0)", "terminations": ["2 Al, with 2 Al at 0.79 Å and 2 Cu at 1.73 Å beneath it as cut", "EuCu2, with 2 Al at 1.38 Å beneath it as cut"]}, "method": {"name": "r²SCAN on a slab", "program": "dft", "known_error": "In our r²SCAN tests on four faces of Fe and Ni, work functions were 0.25 to 1.0 eV too low, and Fe's mean surface energy matched measurement; other magnets' are untested."}, "notes": ["The slab was started in the crystal's magnetic order, and no other was tried at the face.", "The surface stress is rough: in our test on one face of a metal, it went from 0.8 to 1.9 N/m with the mesh and the thickness.", "The moments are sizes, for each element's outermost atoms, however deep those lie. Each is within a sphere whose radius is about 0.4 of its atom's shortest bond, so a change in that bond at the face changes the value by that alone.", "The cut breaks 25.2 Cu–Al (2.56 to 2.69 Å), 18.9 Eu–Al (3.06 to 3.21 Å), 6.3 Al–Al (2.75 Å) and 6.3 Eu–Cu (3.36 Å) bonds per nm², for the two new faces together.", "The slab's two sides differ, so its energy and stress are their means, and any pair of numbers is in the order of the terminations.", "The slab is bare and stoichiometric. A learned potential (PET-OMat) chose its cut and starting positions, from which r²SCAN relaxed it, with its middle held. A reconstruction may have been missed, and no other thickness was tried.", "The remaining notes are on the crystal's structure and ground state.", "r²SCAN puts Eu's filled 4f levels too high, which narrows the gap of a compound of divalent Eu or closes it, and its volume can be 5% too small. It also binds trivalent Eu too weakly, by about 0.6 eV for each Eu atom beyond its usual error, in our test against measurement.", "r²SCAN can choose the wrong magnetic order in a metal."], "values": {"mean_surface_energy_J_per_m2": 1.36, "work_function_eV": [4.39, 2.79], "mean_tensile_surface_stress_averaged_over_directions_N_per_m": 1.5, "outer_atoms_move_out_from_slab_middle_A": [{"Al": 0.01}, {"Cu": -0.26, "Eu": 0.17}], "moment_within_spheres_of_topmost_atoms_μB": [{"Eu": 6.72}, {"Eu": 6.89}], "their_moment_within_spheres_in_the_crystal_μB": [{"Eu": 6.73}, {"Eu": 6.73}]}, "structure": {"cell": {"a": 8.793, "c": 5.109}, "sites": [["Eu", "2a", 0, 0, 0], ["Cu", "8f", 0.25, 0.25, 0.25], ["Al", "8i", 0.3482, 0, 0], ["Al", "8j", 0.2788, 0.5, 0]], "relaxed_in": "r²SCAN", "starting_structure": "a calculated one from the Materials Project", "slab": {"atoms": 52, "thickness_A": 12.4, "surface_cell": {"a": 5.11, "b": 12.44, "gamma": 90.0}}}, "ground_state": {"method": "r²SCAN", "program": "dft", "energy_above_hull_meV_per_atom": 0, "magnetic_order": "antiferromagnetic"}, "notes_on_the_results": {"notes": ["Another cut of this face gives 1.41 J/m²."]}, "run_times": {"this_property": ["The learned potential PET-OMat, first guess at the structure, which DFT may not use (26 atoms): 10 s on 4 vCPUs (AMD EPYC).", "The learned potential PET-OMat, screening and relaxations of candidate slabs, 4 runs: from 44 s (at most 96 atoms, 1 face) to 2.1 min (at most 155 atoms, 5 faces) on 16 vCPUs (Intel Xeon), summing to 5.2 min.", "r²SCAN relaxation in a fixed cell, 5 runs (spin-polarised, cell with vacuum): from 3.0 min (52 atoms, 24 k-points, 4 steps) to 8.4 min (78 atoms, 20 k-points, 4 steps) on 16 vCPUs (Intel Xeon), summing to 24 min.", "r²SCAN single point, 8 runs (spin-polarised): from 2.3 min (52 atoms, 55 k-points, cell with vacuum) to 15 min (78 atoms, 42 k-points, cell with vacuum) on 16 vCPUs (Intel Xeon), summing to 46 min.", "Together these used 20 vCPU-hours.", "These runs were for 5 cuts of its faces together."]}}